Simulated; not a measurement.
{"formula": "CaSnSiO5", "space_group": "C2/c", "property": "relaxed structure and ground state", "method": {"name": "optB86b-vdW", "program": "VASP 6.6.1", "in_general": "The crystal is relaxed with density functional theory in VASP, a plane-wave PAW code, using optB86b-vdW, a nonlocal van der Waals functional, with spin. DFT starts from a learned potential's guess (PET-MAD or PET-OMat) where that lies near the starting structure, and from the starting structure too where the guess goes far. A few collinear magnetic orders are tried wherever a moment survives, and the relaxation keeps the starting symmetry unless such an order lowers it. All this is at 0 K, for perfectly ordered crystals, without zero-point energy, spin–orbit coupling or a Hubbard U. VASP gives the energies, forces and stresses, and our own optimiser moves the atoms and the cell, with the stress corrected for the finite cutoff."}, "values": {"volume_Å3_per_atom": 12.33, "density_g_per_cm3": 4.49, "formation_energy_eV_per_atom": -2.668, "band_gap_eV": 3.45, "least_direct_gap_eV": 3.47, "magnetic_order": "none"}, "structure": {"cell": {"a": 6.695, "b": 8.955, "c": 7.165, "beta": 113.3}, "sites": [["Ca", "4e", 0, 0.3388, 0.25], ["Sn", "4a", 0, 0, 0], ["Si", "4e", 0, 0.6818, 0.25], ["O", "4e", 0, 0.0907, 0.25], ["O", "8f", 0.1135, 0.2126, 0.6295], ["O", "8f", 0.1731, 0.4331, 0.9167]], "relaxed_in": "optB86b-vdW", "starting_structure": "a measured one from the Crystallography Open Database", "before_relaxation": {"space_group": "C2/c", "cell": {"a": 6.668, "b": 8.89, "c": 7.152, "beta": 113.36}, "sites": [["Ca", "4e", 0, 0.3372, 0.25], ["Sn", "4a", 0, 0, 0], ["Si", "4e", 0, 0.6815, 0.25], ["O", "4e", 0, 0.087, 0.25], ["O", "8f", 0.112, 0.2116, 0.63], ["O", "8f", 0.176, 0.4321, 0.9147]]}}, "measured": ["Measured at an unlisted temperature: a = 6.668 Å, b = 8.890 Å, c = 7.152 Å and β = 113.36° (Rath et al., American Mineralogist 88, 293, 2003; COD 9002892). The relaxed volume is 1.4% larger. In the measured cell, the relaxed fractional coordinates put every atom within 0.04 Å of its measured place."], "notes_on_the_results": {"notes": ["Relaxed CaSnSiO₅: space group C2/c, 16 atoms in the primitive cell, 12.33 Å³ per atom, 4.49 g/cm³", "Neighbours: Ca has 9 O (5 at 2.22 to 2.43, 2 at 2.76 and 2 at 3.15 Å) and 1 Si at 3.07 Å [4 more O at 3.77 to 3.87 Å]. Sn has 6 O (2 at 1.97, 2 at 2.11 and 2 at 2.12 Å) [SnO₆ octahedron, angles 84 to 96°]. Si has 4 O at 1.65 Å [SiO₄ tetrahedron, angles 103 to 113°]. O1 has 2 Sn at 1.97 Å (131° apart) and 1 Ca at 2.22 Å. O2 has 1 Si at 1.65 Å, 1 Sn at 2.12 Å (Si–O–Sn 126°) and 2 Ca at 2.43 and 2.76 Å. O3 has 1 Si at 1.65 Å, 1 Sn at 2.11 Å (Si–O–Sn 137°) and 2 Ca at 2.42 and 3.15 Å. The shortest Sn–Si distance is 3.37 Å, Ca–Sn 3.43 Å and Sn–Sn 3.58 Å.", "Formation energy: −2.668 eV per atom, from fcc Ca (space group Fm-3m), white Sn (space group I4_1/amd; optB86b-vdW puts this form 23 meV per atom lower than grey Sn), Si (space group Fd-3m) and O₂ molecules.", "Magnetism: no moments survive from a start with parallel spins.", "Band gap (optB86b-vdW): 3.45 eV, indirect, from the zone-boundary point k = (0.5, 0.5, 0) to Γ. The least direct gap is 3.47 eV, at Γ. Here k is in the reciprocal axes of the conventional cell."]}, "run_times": {"this_calculation": ["VASP, optB86b-vdW single point, 2 runs (16 atoms): 53 s (24 k-points, spin-polarised, light settings) and 66 s (96 k-points) on 32 vCPUs.", "The learned potential PET-OMat, finite-difference Hessian to precondition DFT's relaxation (16 atoms): 13 s on 4 vCPUs (AMD EPYC).", "VASP, optB86b-vdW relaxation (16 atoms, 24 k-points, 3 steps): 98 s on 32 vCPUs (Intel Xeon).", "VASP, optB86b-vdW single point with band energies (16 atoms, 48 k-points, bands at 121 k-points): 3.4 min on 32 vCPUs (AMD EPYC).", "Together these used 3.7 vCPU-hours."]}}